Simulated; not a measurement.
{"formula": "InTa2Te4", "space_group": "Imm2", "property": "electric field gradients and quadrupole couplings", "method": {"name": "r²SCAN+rVV10", "program": "dft", "known_error": "In our tests on 74 crystals, 83 quadrupole couplings of various elements lay typically 10% from the measured ones, and within 25% four times in five, though small ones can be far off."}, "notes": ["The gradients are for atoms at rest. Vzz is the tensor's principal value of largest size. A coupling is the size of eQVzz/h, for the isotope's tabulated quadrupole moment Q (Stone, IAEA, INDC(NDS)-0833, 2021). A site's number counts its element's sites in the structure's order.", "Spin–orbit coupling is left out, which can move the gradients at and beside In, Ta and Te. In our tests it moved some heavy elements' by next to nothing, and Bi's in Bi₂Se₃ by over half."], "caution": "Some of these results are doubtful; see the notes after them.", "structure": {"cell": {"a": 3.719, "b": 17.239, "c": 6.423}, "sites": [["In", "2a", 0, 0, 0], ["Ta", "4d", 0, 0.2502, 0.0067], ["Te", "4d", 0, 0.1459, 0.672], ["Te", "4d", 0, 0.3533, 0.6742]], "relaxed_in": "r²SCAN+rVV10", "starting_structure": "a guess, made by putting other elements into another crystal's structure, and relaxing or resizing it with learned potentials"}, "values": {"sites": {"In": {"Vzz_1e21_V_per_m2": -1.5, "asymmetry": 0.57, "Vzz_axis": "along b", "isotope": "115In", "quadrupole_coupling_size_MHz": 27.9, "highest_NQR_line_MHz": 4.53}, "Ta": {"Vzz_1e21_V_per_m2": -14.2, "asymmetry": 0.04, "isotope": "181Ta", "quadrupole_coupling_size_MHz": 1086, "highest_NQR_line_MHz": 233}, "Te1": {"Vzz_1e21_V_per_m2": -6.28, "asymmetry": 0.71}, "Te2": {"Vzz_1e21_V_per_m2": -4.96, "asymmetry": 0.3}}}, "ground_state": {"method": "r²SCAN+rVV10", "program": "dft", "energy_above_hull_meV_per_atom": 94, "magnetic_order": "none"}, "notes_on_the_results": {"notes": ["By Löwdin's projections, In's p orbital along the axis of Vzz holds 0.43 electrons, and the two across it 0.40 each on average. These counts move charge from anions to cations, so they compare only between sites with like neighbours, and to about 0.03 electron. In our tests an imbalance of under 0.2 electron followed the gradient poorly.", "At Ta, Te1 and Te2, a coarser mesh of k-points may change the gradient by up to a quarter, or by 0.04 × 10²¹ V/m² where it is small."]}, "run_times": {"this_property": ["r²SCAN+rVV10 single point with electric field gradients, 2 runs (7 atoms): 23 s (960 k-points) and 45 s (3,000 k-points) on 16 vCPUs.", "r²SCAN+rVV10 single point (7 atoms, 480 k-points): 70 s on 4 vCPUs (Intel Xeon).", "Together these used 23 vCPU-minutes."]}}